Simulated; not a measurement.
{"formula": "RbCoInF6", "space_group": "C2/c", "property": "effective masses", "method": {"name": "r²SCAN+U without spin–orbit coupling or phonons, as the bare bands' conductivity masses, averaged over each edge's carriers at 300 K", "program": "The DFT code and BoltzTraP2 26.3.1"}, "notes": ["A carrier's mass is the harmonic mean over directions.", "The distance to the next band is the least at one k-point, among the states within 0.1 eV of the edge.", "Spin–orbit coupling on its heavy atoms can change the masses markedly.", "The moments are held in their order, which a real crystal may have lost at 300 K. Another order, even of nearly the same energy, can halve or double a heavy mass.", "Values are capped at 50 mₑ. A heavier mass is only rough, and the interpolation's noise can make it far too light.", "These masses can depend strongly on the U, and with the same U two codes differed by a quarter in one of our tests. Real carriers in such a crystal may hop as small polarons, which are left out.", "The remaining notes are on the crystal's structure and ground state.", "In our tests on five chlorides and bromides, the gap in r²SCAN with a U was up to 1.5 eV too narrow. We have tested no fluoride, whose gap may be several eV too narrow.", "r²SCAN+U can choose the wrong magnetic order, or give one to a crystal that really has none.", "With a U, an order of the d orbitals can distort a crystal far more than it really does."], "caution": "Some of these results are doubtful; see the notes after them.", "values": {"electron_mass_mₑ": 0.62, "electron_masses_by_direction_mₑ": {"at 4° from the normal to the bc plane": 0.57, "at 4° from c": 0.64, "along b": 0.65}, "electron_density_of_states_mass_mₑ": 0.61, "effective_density_of_conduction_states_at_300_K_per_cm3": 1.2e+19, "conduction_bottom_at": "Γ", "distance_to_the_next_conduction_band_of_its_spin_eV": 1.0, "hole_mass_mₑ": 8.7, "hole_masses_by_direction_mₑ": {"along c": 3.2, "along b": 46, "normal to the bc plane": "over 50"}, "hole_density_of_states_mass_mₑ": 11, "effective_density_of_valence_states_at_300_K_per_cm3": 9.7e+20, "valence_top_at": "Γ", "distance_to_the_next_valence_band_of_its_spin_eV": 0.16}, "structure": {"cell": {"a": 10.68, "b": 10.855, "c": 7.417, "beta": 133.61}, "sites": [["Rb", "4e", 0, 0.3169, 0.25], ["Co", "4a", 0, 0, 0], ["In", "4c", 0.25, 0.25, 0], ["F", "4e", 0, 0.0588, 0.25], ["F", "4e", 0, 0.6727, 0.25], ["F", "8f", 0.1865, 0.1338, 0.1465], ["F", "8f", 0.1881, 0.1311, 0.7317]], "relaxed_in": "r²SCAN+U (U = 2.3 eV on Co)", "starting_structure": "a calculated one from the Alexandria database"}, "ground_state": {"method": "r²SCAN+U", "program": "dft", "energy_above_hull_meV_per_atom": 33, "magnetic_order": "antiferromagnetic"}, "notes_on_the_results": {"notes": ["Holes, whose edge lies at Γ: 3.20 mₑ along c, 45.5 along b and 87 normal to the bc plane, with a harmonic mean of 8.68. Their density-of-states mass, with all bands and valleys, is 11.4 mₑ. At the edge's own wavevector, the next band of its spin lies 0.24 eV lower. Among the states within 0.1 eV of the edge, that vertical distance falls to about 0.16 eV.", "The remaining notes are on the crystal's structure and ground state.", "The crystal's structure is within 0.1 Å of space group Imma.", "The crystal's relaxation began in space group Imma with 18 atoms in the primitive cell, and didn't keep that symmetry."], "on_the_method": {"known_error": "We have no test on magnets or on bands as narrow as its holes', whose masses depend strongly on the functional and the U, and whose real carriers often hop as small polarons."}}, "run_times": {"this_property": ["r²SCAN+U single point with band energies, 5 runs (18 atoms, 5×5×5 k-mesh, spin-polarised): from 40 s (bands at 98 k-points) to 90 s (bands at 301 k-points) on 16 vCPUs (Intel Xeon), summing to 5.0 min.", "BoltzTraP2, band interpolation and Boltzmann transport (18 atoms, 6 bands, 624 irreducible k-points): 8 s on 4 vCPUs (AMD EPYC).", "Together these used 81 vCPU-minutes."]}}